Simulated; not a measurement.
{"formula": "Ba6IrPtAu2", "space_group": "R3", "property": "Mössbauer parameters", "of": {"nucleus": "197Au"}, "method": {"name": "r²SCAN", "program": "dft", "known_error": "Those of linear gold(I) were 11 to 38% too small, and those of square-planar gold(III) up to 1.9 mm/s off, most of all where the measured one is near zero."}, "notes": ["Spin–orbit coupling is left out, which can move the gradients at and beside Ir, Pt and Au. In our tests it moved some heavy elements' by next to nothing, and Bi's in Bi₂Se₃ by over half.", "The line was fitted to shifts from −1.47 to +2.45 mm/s, so one outside that range may be further off."], "structure": {"cell": {"a": 7.975, "c": 22.147}, "sites": [["Ba", "9b", 0.0008, 0.3685, 0], ["Ba", "9b", 0.0412, 0.6954, 0.8365], ["Ir", "3a", 0, 0, 0.2562], ["Pt", "3a", 0, 0, 0.7555], ["Au", "3a", 0, 0, 0.0686], ["Au", "3a", 0, 0, 0.5701]], "relaxed_in": "r²SCAN", "starting_structure": "a calculated one from the Alexandria database"}, "values": {"sites": {"Au1": {"isomer_shift_mm_per_s": null, "quadrupole_splitting_mm_per_s": -0.75, "Vzz_1e21_V_per_m2": -7.03, "asymmetry": 0, "Vzz_axis": "along c"}, "Au2": {"isomer_shift_mm_per_s": null, "quadrupole_splitting_mm_per_s": -0.79, "Vzz_1e21_V_per_m2": -7.42, "asymmetry": 0, "Vzz_axis": "along c"}}}, "ground_state": {"method": "r²SCAN", "program": "dft", "energy_above_hull_meV_per_atom": 61, "magnetic_order": "none"}, "notes_on_the_results": {"notes": ["The parameters are for atoms at rest. Velocities are for the γ ray of 77.3 keV. The splitting has the sign of eQVzz, for the ground level's tabulated quadrupole moment Q of +547 mb (Stone, IAEA, INDC(NDS)-0833, 2021). A site's number counts its element's sites in the structure's order.", "At Au1 the isomer shift comes out as +8.48 mm/s.", "At Au2 the isomer shift comes out as +8.57 mm/s.", "By Löwdin's projections in the DFT code, Au1's d orbitals hold 9.73 electrons, and dxy + dx²−y² − (dxz + dyz)/2 − dz² is 0.00, with z along the axis of Vzz; Au2's d orbitals hold 9.73 electrons, and dxy + dx²−y² − (dxz + dyz)/2 − dz² is −0.01, with z along the axis of Vzz. These counts move charge from anions to cations, so they compare only between sites with like neighbours, and to about 0.03 electron. A positive imbalance makes Vzz more positive, but uneven p orbitals, which aren't counted, often outweigh it.", "The isomer shift is against a source in Pt, from the density at the nucleus by a straight line that is fitted to the measured shifts of 12 sites. It misses those by nearly a fifth of their range, so the shift isn't given as a value."]}, "run_times": {"this_property": ["r²SCAN single point with electric field gradients (10 atoms, 11×11×11 k-mesh): 2.1 min on 16 vCPUs (Intel Xeon).", "r²SCAN single point with electric field gradients on a coarser k-mesh as a check (10 atoms, 448 k-points): 3.9 min on 4 vCPUs (Intel Xeon).", "r²SCAN single point (10 atoms, 245 k-points): 26 s on 16 vCPUs (AMD EPYC).", "Together these used 57 vCPU-minutes."]}}